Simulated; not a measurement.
{"material": "amorphous Ti₀.₇Ga₀.₃O₁.₈₅ on Ge", "family": "amorphous insulators on silicon, germanium and other cubic channels", "design": {"channel": "Ge", "host": "Ti", "guest": "Ga", "share": 0.3, "nitrogen": 0}, "what": "one periodic stack of amorphous Ti₀.₇Ga₀.₃O₁.₈₅ and Ge(001), with two interfaces", "formula": "Ga14Ti33Ge88O103", "method": "A stack is periodic, with two abrupt interfaces on Ge(001), and has no native oxide, interlayer, hydrogen or fixed charge. The insulator has just enough extra anions to take the electrons of the faces' cut bonds. The insulator was melted and quenched between the faces by the learned potential PET-MAD, with every mass set to 25 u, under restraints that keep the channel whole, its back bonds free of anions, the anions apart and the film unpolarised. Then r²SCAN relaxed it for up to about eight steps at one k-point, with the channel's inner planes held, and lined up the two sides by the potentials at their atoms. The insulator's edges are medians over 6 cells of the glass alone, which PET-MAD quenched and r²SCAN relaxed. They are from PBE0 with 1/ε∞ of exact exchange, in one snapshot of PET-MAD's zero-point and 300 K vibrations. The channel's edges are HSE06's at r²SCAN's lattice, with the valence edge raised as spin–orbit coupling raises r²SCAN's. The code is our DFT code, but for the channel's lattice and spin–orbit shift and the glass's ε∞, which are VASP's.", "check_against_measurements": {"summary": "This method failed its check, against internal photoemission from one group on 12 channels and photoemission from seven groups on silicon. Between channels, a change in the insulator's conduction edge over the channel's valence edge was 0.68 eV off (root mean square), where 0.5 was allowed and predicting no change gives 0.70. A change of insulator was 0.69 eV off for electrons, against 0.64, and 0.87 for holes, against 0.92. Without silica, both were about twice as far off as predicting no change. Against internal photoemission, the conduction edges of insulators other than silica lay 0.5 eV too low on silicon, on average, and 0.5 eV too high on germanium. Barriers for holes were 0.7 eV too high on average, and Al₂O₃'s and HfO₂'s on silicon 0.9 to 2.3 eV too high. Nine of the alloy channels weren't compared, SiGe among them. The channel's gap, which the barrier for electrons subtracts, is unchecked, as are the density, the permittivity and the bonds.", "properties": {}}, "caveats": ["The potential feels no long-range field, and it sets where the ions near the interface end up, and so the interface's dipole. Melting eight pairs again in r²SCAN moved their mean barriers by up to 0.7 eV, and the standard errors leave that out.", "A stack has a gap if r²SCAN gives it over 0.3 eV at its one k-point. The others are averaged in, and the mean is unsound if they are the majority.", "By our own rule, a cell is partly crystallised if its cations' strongest Bragg peak is over half a perfect crystal's. Glassy ones have 0.15 to 0.4 of it, and some lie between.", "The hybrid's gaps of these glasses can miss those of real films by about 2 eV either way. Silica's is 9.9 eV against a measured 8.9 (Afanas'ev and Stesmans, 2000)."], "this_stack": {"electron_barrier_ev": 1.024, "hole_barrier_ev": 3.377, "r2scan_gap_at_one_k_point_ev": 0.36}, "mean_of_all_stacks": {"electron_barrier_ev": 1.194, "hole_barrier_ev": 3.208, "percent_with_a_gap": 100.0}, "partly_crystallised": false, "strongest_bragg_peak_of_the_cations": 0.223, "mean_atom_of_the_channel_faces": {"bonds_to_insulator_anions": 2.062, "bonds_to_insulator_cations": 0.062, "bonds_along_the_face": 0.0, "share_with_under_four_bonds": 0.0}, "largest_force_left_ev_angstrom": 0.064, "quench_ps": 14.4, "structure_from_learned_potential": {"lattice_angstrom": [[11.361, 0.0, 0.0], [0.0, 11.361, 0.0], [0.0, 0.0, 32.42]], "sites_fractional": [["Ge", 0.9889, 0.9825, 0.4451], ["Ge", 0.2773, 0.2817, 0.4423], ["Ge", 0.0307, 0.5327, 0.4331], ["Ge", 0.2334, 0.7484, 0.4394], ["Ge", 0.5342, 0.014, 0.4448], ["Ge", 0.7166, 0.2485, 0.4417], ["Ge", 0.4523, 0.5106, 0.4533], ["Ge", 0.7748, 0.7835, 0.4388], ["Ge", 0.1364, 0.3799, 0.3945], ["Ge", 0.3766, 0.1188, 0.4021], ["Ge", 0.1173, 0.8798, 0.3951], ["Ge", 0.3784, 0.6356, 0.3964], ["Ge", 0.6101, 0.3895, 0.3962], ["Ge", 0.8777, 0.1357, 0.4027], ["Ge", 0.6355, 0.8872, 0.3939], ["Ge", 0.8774, 0.6358, 0.3942], ["Ge", 0.0022, 0.2522, 0.3539], ["Ge", 0.2513, 0.0018, 0.3538], ["Ge", 0.0015, 0.7537, 0.3496], ["Ge", 0.2575, 0.5066, 0.3507], ["Ge", 0.4983, 0.247, 0.353], ["Ge", 0.7603, 0.012, 0.3518], ["Ge", 0.5078, 0.7562, 0.3524], ["Ge", 0.7511, 0.5008, 0.3526], ["Ge", 0.125, 0.125, 0.3066], ["Ge", 0.375, 0.375, 0.3066], ["Ge", 0.125, 0.625, 0.3066], ["Ge", 0.375, 0.875, 0.3066], ["Ge", 0.625, 0.125, 0.3066], ["Ge", 0.875, 0.375, 0.3066], ["Ge", 0.625, 0.625, 0.3066], ["Ge", 0.875, 0.875, 0.3066], ["Ge", 0.0, 0.0, 0.2628], ["Ge", 0.25, 0.25, 0.2628], ["Ge", 0.0, 0.5, 0.2628], ["Ge", 0.25, 0.75, 0.2628], ["Ge", 0.5, 0.0, 0.2628], ["Ge", 0.75, 0.25, 0.2628], ["Ge", 0.5, 0.5, 0.2628], ["Ge", 0.75, 0.75, 0.2628], ["Ge", 0.125, 0.375, 0.219], ["Ge", 0.375, 0.125, 0.219], ["Ge", 0.125, 0.875, 0.219], ["Ge", 0.375, 0.625, 0.219], ["Ge", 0.625, 0.375, 0.219], ["Ge", 0.875, 0.125, 0.219], ["Ge", 0.625, 0.875, 0.219], ["Ge", 0.875, 0.625, 0.219], ["Ge", 0.0, 0.25, 0.1752], ["Ge", 0.25, 0.0, 0.1752], ["Ge", 0.0, 0.75, 0.1752], ["Ge", 0.25, 0.5, 0.1752], ["Ge", 0.5, 0.25, 0.1752], ["Ge", 0.75, 0.0, 0.1752], ["Ge", 0.5, 0.75, 0.1752], ["Ge", 0.75, 0.5, 0.1752], ["Ge", 0.125, 0.125, 0.1314], ["Ge", 0.375, 0.375, 0.1314], ["Ge", 0.125, 0.625, 0.1314], ["Ge", 0.375, 0.875, 0.1314], ["Ge", 0.625, 0.125, 0.1314], ["Ge", 0.875, 0.375, 0.1314], ["Ge", 0.625, 0.625, 0.1314], ["Ge", 0.875, 0.875, 0.1314], ["Ge", 0.9979, 0.9921, 0.0839], ["Ge", 0.255, 0.2491, 0.0903], ["Ge", 0.9984, 0.5015, 0.0883], ["Ge", 0.25, 0.7506, 0.0871], ["Ge", 0.4978, 0.9994, 0.0879], ["Ge", 0.7517, 0.2474, 0.0853], ["Ge", 0.502, 0.4934, 0.0862], ["Ge", 0.7517, 0.7543, 0.0865], ["Ge", 0.1241, 0.3677, 0.0506], ["Ge", 0.3779, 0.1308, 0.0455], ["Ge", 0.1243, 0.8602, 0.0387], ["Ge", 0.3712, 0.62, 0.0457], ["Ge", 0.6298, 0.3718, 0.0396], ["Ge", 0.8686, 0.1173, 0.0396], ["Ge", 0.6158, 0.8725, 0.0438], ["Ge", 0.8871, 0.6351, 0.0434], ["Ge", 0.025, 0.2304, 0.0049], ["Ge", 0.2322, 0.0224, 0.0067], ["Ge", 0.0341, 0.704, 0.988], ["Ge", 0.2377, 0.4937, 0.0058], ["Ge", 0.5117, 0.2308, 0.9952], ["Ge", 0.7139, 0.0109, 0.9978], ["Ge", 0.5204, 0.7139, 0.0026], ["Ge", 0.7511, 0.5223, 0.0033], ["O", 0.3328, 0.3511, 0.8694], ["O", 0.479, 0.2296, 0.7168], ["O", 0.0313, 0.1738, 0.8582], ["O", 0.2439, 0.6997, 0.8558], ["O", 0.7153, 0.3034, 0.9193], ["O", 0.6702, 0.0681, 0.8808], ["O", 0.1807, 0.8994, 0.7378], ["O", 0.1408, 0.2811, 0.7435], ["O", 0.9957, 0.3269, 0.9644], ["O", 0.9065, 0.7115, 0.529], ["Ti", 0.0929, 0.7464, 0.8892], ["Ti", 0.6483, 0.6756, 0.8584], ["O", 0.3118, 0.5965, 0.5705], ["O", 0.4881, 0.7114, 0.8672], ["Ti", 0.5131, 0.4148, 0.8439], ["O", 0.5162, 0.5332, 0.7455], ["O", 0.5554, 0.4488, 0.5561], ["O", 0.3279, 0.095, 0.7428], ["Ti", 0.8612, 0.7751, 0.7028], ["Ga", 0.4614, 0.571, 0.5479], ["Ga", 0.3693, 0.7923, 0.8336], ["O", 0.3138, 0.9754, 0.9643], ["O", 0.2195, 0.7844, 0.9278], ["O", 0.8219, 0.2339, 0.575], ["O", 0.0851, 0.5447, 0.631], ["O", 0.4716, 0.2583, 0.9422], ["O", 0.3772, 0.8893, 0.8829], ["O", 0.9623, 0.3587, 0.6845], ["Ti", 0.3448, 0.5558, 0.7699], ["O", 0.2702, 0.7821, 0.4909], ["O", 0.5972, 0.0819, 0.7854], ["Ti", 0.2224, 0.4924, 0.6052], ["Ti", 0.6075, 0.8213, 0.5206], ["O", 0.85, 0.0319, 0.7356], ["O", 0.8088, 0.4796, 0.5421], ["Ga", 0.7719, 0.4496, 0.911], ["O", 0.7293, 0.8238, 0.8666], ["O", 0.3431, 0.3933, 0.7478], ["O", 0.7222, 0.8617, 0.56], ["Ti", 0.8771, 0.3094, 0.5331], ["O", 0.7497, 0.247, 0.7252], ["O", 0.0854, 0.9988, 0.4866], ["O", 0.6272, 0.1318, 0.4605], ["O", 0.2024, 0.0155, 0.6389], ["O", 0.5251, 0.9363, 0.4919], ["O", 0.634, 0.6165, 0.9876], ["Ti", 0.9486, 0.5546, 0.5293], ["Ti", 0.599, 0.8298, 0.697], ["O", 0.9971, 0.7428, 0.9371], ["O", 0.5018, 0.7321, 0.6673], ["Ti", 0.5048, 0.0682, 0.7414], ["O", 0.7369, 0.6989, 0.8068], ["O", 0.0326, 0.1902, 0.6291], ["O", 0.7615, 0.4893, 0.7522], ["O", 0.7253, 0.5919, 0.8942], ["O", 0.6742, 0.7271, 0.7312], ["O", 0.1266, 0.9296, 0.8784], ["O", 0.2466, 0.1529, 0.819], ["O", 0.1417, 0.6231, 0.459], ["O", 0.9727, 0.8038, 0.8477], ["Ti", 0.224, 0.514, 0.8557], ["Ga", 0.7593, 0.9429, 0.903], ["O", 0.7457, 0.8519, 0.6738], ["O", 0.0681, 0.0799, 0.7094], ["O", 0.0842, 0.5187, 0.7268], ["Ti", 0.9954, 0.0045, 0.8553], ["O", 0.2255, 0.2491, 0.6694], ["O", 0.7397, 0.9147, 0.9573], ["O", 0.5479, 0.253, 0.858], ["O", 0.0855, 0.5789, 0.885], ["O", 0.8039, 0.238, 0.8211], ["O", 0.748, 0.3136, 0.4921], ["O", 0.2192, 0.3006, 0.4931], ["O", 0.607, 0.3379, 0.7869], ["Ti", 0.7655, 0.3337, 0.7701], ["O", 0.9391, 0.3751, 0.7857], ["Ti", 0.9965, 0.968, 0.74], ["Ga", 0.3011, 0.2492, 0.7201], ["Ga", 0.0623, 0.2308, 0.6864], ["O", 0.6892, 0.7415, 0.4817], ["O", 0.1154, 0.8485, 0.5641], ["Ga", 0.6637, 0.4458, 0.5158], ["O", 0.1519, 0.3676, 0.9081], ["O", 0.3205, 0.538, 0.6466], ["O", 0.1174, 0.3718, 0.8311], ["Ti", 0.3614, 0.7111, 0.9101], ["Ti", 0.3427, 0.6914, 0.6662], ["O", 0.2529, 0.125, 0.9011], ["Ti", 0.2115, 0.2358, 0.8654], ["O", 0.9935, 0.2101, 0.5152], ["Ti", 0.2221, 0.0355, 0.7827], ["O", 0.8138, 0.0954, 0.6498], ["O", 0.2185, 0.3365, 0.5888], ["O", 0.0586, 0.0084, 0.7936], ["O", 0.6075, 0.0235, 0.6991], ["Ti", 0.0871, 0.7277, 0.597], ["O", 0.9082, 0.0044, 0.8993], ["O", 0.306, 0.6638, 0.7201], ["O", 0.0153, 0.3993, 0.5511], ["O", 0.4503, 0.733, 0.955], ["O", 0.5994, 0.5134, 0.4697], ["Ti", 0.3316, 0.8255, 0.7431], ["Ga", 0.7128, 0.0985, 0.8251], ["O", 0.8364, 0.9866, 0.8217], ["O", 0.517, 0.7204, 0.5462], ["Ti", 0.9994, 0.51, 0.6801], ["Ga", 0.0877, 0.9983, 0.5424], ["Ti", 0.8436, 0.8223, 0.8159], ["O", 0.4827, 0.8964, 0.7398], ["O", 0.4128, 0.3596, 0.4476], ["Ga", 0.5082, 0.3686, 0.7432], ["O", 0.1141, 0.5609, 0.9752], ["O", 0.1247, 0.1218, 0.9865], ["Ga", 0.3878, 0.4038, 0.923], ["Ga", 0.2374, 0.6437, 0.5178], ["O", 0.3862, 0.509, 0.8231], ["O", 0.5274, 0.4562, 0.8958], ["O", 0.3276, 0.8596, 0.6851], ["O", 0.9993, 0.8617, 0.6907], ["O", 0.316, 0.5533, 0.9075], ["Ti", 0.6019, 0.2062, 0.9058], ["Ti", 0.7546, 0.0995, 0.6987], ["O", 0.6133, 0.5375, 0.8234], ["O", 0.8754, 0.8847, 0.4635], ["O", 0.3341, 0.4066, 0.9769], ["O", 0.9556, 0.4909, 0.4784], ["O", 0.1053, 0.6086, 0.5526], ["Ti", 0.1709, 0.9059, 0.6744], ["O", 0.8404, 0.4972, 0.9598], ["O", 0.917, 0.4031, 0.8844], ["O", 0.8967, 0.8166, 0.7599], ["Ti", 0.0961, 0.4137, 0.7697], ["O", 0.6165, 0.1205, 0.9751], ["Ga", 0.9025, 0.124, 0.6048], ["Ti", 0.876, 0.8374, 0.563], ["Ti", 0.0355, 0.4439, 0.928], ["O", 0.3955, 0.714, 0.7841], ["O", 0.1882, 0.7586, 0.6416], ["Ti", 0.955, 0.3069, 0.8398], ["Ti", 0.658, 0.5956, 0.7672], ["Ga", 0.1915, 0.1713, 0.6179], ["O", 0.3157, 0.9153, 0.7995], ["O", 0.3694, 0.5517, 0.4983], ["O", 0.1746, 0.1269, 0.5612], ["O", 0.8876, 0.626, 0.6877], ["O", 0.1936, 0.5439, 0.7944], ["O", 0.9356, 0.7631, 0.6091], ["Ti", 0.2633, 0.962, 0.9106], ["O", 0.9372, 0.9979, 0.5687], ["Ti", 0.1275, 0.2783, 0.537]]}, "structure_after_r2scan": {"lattice_angstrom": [[11.361, 0.0, 0.0], [0.0, 11.361, 0.0], [0.0, 0.0, 32.42]], "sites_fractional": [["Ge", 0.9788, 0.9843, 0.4419], ["Ge", 0.2704, 0.2807, 0.439], ["Ge", 0.0211, 0.5292, 0.4307], ["Ge", 0.2211, 0.7475, 0.4377], ["Ge", 0.5289, 0.0133, 0.4401], ["Ge", 0.7045, 0.2517, 0.4368], ["Ge", 0.4442, 0.5074, 0.4496], ["Ge", 0.7675, 0.7823, 0.4346], ["Ge", 0.1301, 0.3795, 0.3928], ["Ge", 0.3715, 0.1189, 0.4002], ["Ge", 0.1106, 0.8821, 0.3936], ["Ge", 0.3696, 0.6387, 0.3963], ["Ge", 0.5981, 0.3964, 0.3932], ["Ge", 0.8717, 0.1406, 0.4019], ["Ge", 0.6301, 0.8864, 0.3906], ["Ge", 0.8701, 0.6322, 0.3924], ["Ge", 0.9995, 0.2501, 0.352], ["Ge", 0.2493, 0.9998, 0.3522], ["Ge", 0.9984, 0.7507, 0.3488], ["Ge", 0.2551, 0.5064, 0.3501], ["Ge", 0.4976, 0.246, 0.3515], ["Ge", 0.7598, 0.012, 0.3507], ["Ge", 0.5028, 0.7527, 0.351], ["Ge", 0.747, 0.4951, 0.3504], ["Ge", 0.125, 0.125, 0.3066], ["Ge", 0.375, 0.375, 0.3066], ["Ge", 0.125, 0.625, 0.3066], ["Ge", 0.375, 0.875, 0.3066], ["Ge", 0.625, 0.125, 0.3066], ["Ge", 0.875, 0.375, 0.3066], ["Ge", 0.625, 0.625, 0.3066], ["Ge", 0.875, 0.875, 0.3066], ["Ge", 0.0, 0.0, 0.2628], ["Ge", 0.25, 0.25, 0.2628], ["Ge", 0.0, 0.5, 0.2628], ["Ge", 0.25, 0.75, 0.2628], ["Ge", 0.5, 0.0, 0.2628], ["Ge", 0.75, 0.25, 0.2628], ["Ge", 0.5, 0.5, 0.2628], ["Ge", 0.75, 0.75, 0.2628], ["Ge", 0.125, 0.375, 0.219], ["Ge", 0.375, 0.125, 0.219], ["Ge", 0.125, 0.875, 0.219], ["Ge", 0.375, 0.625, 0.219], ["Ge", 0.625, 0.375, 0.219], ["Ge", 0.875, 0.125, 0.219], ["Ge", 0.625, 0.875, 0.219], ["Ge", 0.875, 0.625, 0.219], ["Ge", 0.0, 0.25, 0.1752], ["Ge", 0.25, 0.0, 0.1752], ["Ge", 0.0, 0.75, 0.1752], ["Ge", 0.25, 0.5, 0.1752], ["Ge", 0.5, 0.25, 0.1752], ["Ge", 0.75, 0.0, 0.1752], ["Ge", 0.5, 0.75, 0.1752], ["Ge", 0.75, 0.5, 0.1752], ["Ge", 0.125, 0.125, 0.1314], ["Ge", 0.375, 0.375, 0.1314], ["Ge", 0.125, 0.625, 0.1314], ["Ge", 0.375, 0.875, 0.1314], ["Ge", 0.625, 0.125, 0.1314], ["Ge", 0.875, 0.375, 0.1314], ["Ge", 0.625, 0.625, 0.1314], ["Ge", 0.875, 0.875, 0.1314], ["Ge", 0.9956, 0.9927, 0.0836], ["Ge", 0.2532, 0.2509, 0.09], ["Ge", 0.9966, 0.5028, 0.0885], ["Ge", 0.2496, 0.751, 0.0871], ["Ge", 0.4965, 0.9997, 0.0879], ["Ge", 0.75, 0.2481, 0.0851], ["Ge", 0.5006, 0.4936, 0.0859], ["Ge", 0.7502, 0.7553, 0.0865], ["Ge", 0.1206, 0.369, 0.0496], ["Ge", 0.3749, 0.1305, 0.0448], ["Ge", 0.1232, 0.861, 0.0383], ["Ge", 0.3688, 0.6199, 0.0446], ["Ge", 0.627, 0.3719, 0.0385], ["Ge", 0.8656, 0.1179, 0.0384], ["Ge", 0.6128, 0.8715, 0.043], ["Ge", 0.8831, 0.6349, 0.0427], ["Ge", 0.0234, 0.2298, 0.004], ["Ge", 0.2292, 0.0233, 0.0061], ["Ge", 0.0278, 0.7069, 0.9878], ["Ge", 0.2305, 0.4963, 0.0048], ["Ge", 0.5093, 0.2297, 0.9952], ["Ge", 0.7091, 0.0105, 0.9973], ["Ge", 0.5179, 0.7126, 0.001], ["Ge", 0.7463, 0.5238, 0.0023], ["O", 0.3265, 0.3456, 0.8692], ["O", 0.4604, 0.2275, 0.7173], ["O", 0.0167, 0.1733, 0.8562], ["O", 0.2286, 0.7017, 0.8548], ["O", 0.7083, 0.3033, 0.9182], ["O", 0.6573, 0.0675, 0.8801], ["O", 0.1605, 0.8914, 0.7392], ["O", 0.1214, 0.2721, 0.7412], ["O", 0.9989, 0.3245, 0.9615], ["O", 0.8976, 0.7097, 0.5259], ["Ti", 0.0806, 0.7513, 0.8885], ["Ti", 0.6349, 0.6747, 0.8572], ["O", 0.3005, 0.5878, 0.5668], ["O", 0.4742, 0.7123, 0.8654], ["Ti", 0.4979, 0.4136, 0.8435], ["O", 0.4974, 0.532, 0.7442], ["O", 0.5428, 0.4416, 0.5541], ["O", 0.3099, 0.0889, 0.7404], ["Ti", 0.8425, 0.7712, 0.7016], ["Ga", 0.4491, 0.5626, 0.5429], ["Ga", 0.3548, 0.7936, 0.8326], ["O", 0.3074, 0.9777, 0.9622], ["O", 0.2097, 0.786, 0.927], ["O", 0.8114, 0.2312, 0.5706], ["O", 0.065, 0.5433, 0.6287], ["O", 0.4663, 0.26, 0.9423], ["O", 0.364, 0.8908, 0.8814], ["O", 0.949, 0.3536, 0.6822], ["Ti", 0.3247, 0.5561, 0.7695], ["O", 0.2564, 0.7783, 0.4895], ["O", 0.5838, 0.0804, 0.7845], ["Ti", 0.2036, 0.493, 0.6017], ["Ti", 0.5949, 0.8172, 0.5159], ["O", 0.844, 0.0411, 0.7315], ["O", 0.7977, 0.4773, 0.5392], ["Ga", 0.7634, 0.4499, 0.9101], ["O", 0.7144, 0.8258, 0.8652], ["O", 0.3206, 0.3929, 0.7458], ["O", 0.7098, 0.8584, 0.5552], ["Ti", 0.8665, 0.3078, 0.5287], ["O", 0.7299, 0.2517, 0.7237], ["O", 0.0727, 0.9948, 0.4845], ["O", 0.6245, 0.1285, 0.4554], ["O", 0.1893, 0.0144, 0.6346], ["O", 0.5158, 0.9335, 0.4868], ["O", 0.6297, 0.6153, 0.9837], ["Ti", 0.9365, 0.5526, 0.5273], ["Ti", 0.5807, 0.8283, 0.6962], ["O", 0.9889, 0.7478, 0.9368], ["O", 0.4814, 0.7374, 0.6659], ["Ti", 0.4902, 0.0657, 0.7409], ["O", 0.7188, 0.7011, 0.8055], ["O", 0.0155, 0.1834, 0.6284], ["O", 0.7456, 0.4908, 0.752], ["O", 0.7206, 0.5902, 0.8903], ["O", 0.6564, 0.7242, 0.7298], ["O", 0.1134, 0.9275, 0.877], ["O", 0.2345, 0.1564, 0.8169], ["O", 0.1305, 0.6211, 0.4561], ["O", 0.9582, 0.8065, 0.8458], ["Ti", 0.2056, 0.515, 0.8566], ["Ga", 0.7453, 0.9425, 0.9026], ["O", 0.7284, 0.8481, 0.6724], ["O", 0.0651, 0.064, 0.7046], ["O", 0.0741, 0.5121, 0.7236], ["Ti", 0.9819, 0.0047, 0.854], ["O", 0.2101, 0.2452, 0.6675], ["O", 0.7297, 0.9128, 0.9565], ["O", 0.5406, 0.2532, 0.8574], ["O", 0.0691, 0.5828, 0.883], ["O", 0.789, 0.2397, 0.8195], ["O", 0.7375, 0.3142, 0.488], ["O", 0.2085, 0.2967, 0.4896], ["O", 0.5895, 0.3397, 0.786], ["Ti", 0.7484, 0.3348, 0.7695], ["O", 0.9256, 0.3738, 0.7836], ["Ti", 0.9806, 0.961, 0.7393], ["Ga", 0.2835, 0.2454, 0.7186], ["Ga", 0.0481, 0.223, 0.6855], ["O", 0.6816, 0.7421, 0.4777], ["O", 0.0937, 0.8459, 0.5619], ["Ga", 0.6517, 0.4413, 0.5141], ["O", 0.1417, 0.3813, 0.9027], ["O", 0.298, 0.5453, 0.6439], ["O", 0.1047, 0.368, 0.8285], ["Ti", 0.3512, 0.7122, 0.9095], ["Ti", 0.3204, 0.6956, 0.6647], ["O", 0.2345, 0.1238, 0.8992], ["Ti", 0.2003, 0.2372, 0.864], ["O", 0.9825, 0.2107, 0.5092], ["Ti", 0.207, 0.036, 0.7821], ["O", 0.7883, 0.1013, 0.6467], ["O", 0.2029, 0.3354, 0.5871], ["O", 0.0437, 0.0104, 0.7921], ["O", 0.5946, 0.0243, 0.699], ["Ti", 0.0695, 0.7262, 0.5961], ["O", 0.894, 0.0039, 0.8976], ["O", 0.2869, 0.6655, 0.7187], ["O", 0.0042, 0.3955, 0.5481], ["O", 0.4428, 0.7317, 0.9535], ["O", 0.5847, 0.5212, 0.4716], ["Ti", 0.3108, 0.8254, 0.7421], ["Ga", 0.6974, 0.1015, 0.8249], ["O", 0.8217, 0.9893, 0.8199], ["O", 0.5036, 0.7131, 0.5398], ["Ti", 0.9836, 0.5055, 0.6783], ["Ga", 0.071, 0.9965, 0.5402], ["Ti", 0.8259, 0.8249, 0.8158], ["O", 0.4657, 0.8955, 0.7379], ["O", 0.4062, 0.3552, 0.4452], ["Ga", 0.4865, 0.3682, 0.7431], ["O", 0.1054, 0.5634, 0.9736], ["O", 0.1213, 0.1208, 0.9849], ["Ga", 0.379, 0.4037, 0.9222], ["Ga", 0.2257, 0.6375, 0.5152], ["O", 0.3689, 0.5054, 0.8218], ["O", 0.518, 0.4578, 0.8949], ["O", 0.305, 0.8645, 0.6845], ["O", 0.9806, 0.8571, 0.6897], ["O", 0.3055, 0.5537, 0.9053], ["Ti", 0.5935, 0.2071, 0.9059], ["Ti", 0.7386, 0.1054, 0.697], ["O", 0.5938, 0.5404, 0.822], ["O", 0.8668, 0.884, 0.4585], ["O", 0.3215, 0.4077, 0.9746], ["O", 0.946, 0.489, 0.4764], ["O", 0.0944, 0.6043, 0.5525], ["Ti", 0.151, 0.9173, 0.6737], ["O", 0.8362, 0.4968, 0.958], ["O", 0.9071, 0.404, 0.8828], ["O", 0.8773, 0.8219, 0.7584], ["Ti", 0.0821, 0.4097, 0.7675], ["O", 0.6121, 0.1205, 0.9739], ["Ga", 0.8851, 0.1228, 0.6028], ["Ti", 0.8627, 0.8352, 0.56], ["Ti", 0.0239, 0.4482, 0.9279], ["O", 0.3761, 0.7132, 0.7831], ["O", 0.1686, 0.7615, 0.6402], ["Ti", 0.9438, 0.3081, 0.8384], ["Ti", 0.6387, 0.5947, 0.7664], ["Ga", 0.1753, 0.1727, 0.6154], ["O", 0.3032, 0.9171, 0.7984], ["O", 0.3533, 0.5439, 0.4943], ["O", 0.1548, 0.1267, 0.5589], ["O", 0.8715, 0.6219, 0.6868], ["O", 0.1752, 0.5427, 0.793], ["O", 0.9164, 0.7592, 0.6067], ["Ti", 0.2508, 0.9614, 0.9101], ["O", 0.9203, 0.9974, 0.5665], ["Ti", 0.1149, 0.2758, 0.5329]]}, "definitions": "The barrier for holes is the channel's valence edge less the insulator's, and that for electrons is the insulator's conduction edge less the channel's. By our own rule, the glass's valence edge passes over one filled level for every 20 anions, which in oxides usually puts it 0.2 to 0.7 eV under the highest, and with nitrogen can put it further. Its conduction edge passes over up to as many empty levels that are spread over fewer than ten atoms.", "run_times": ["r²SCAN and HSE06 on the channel's crystal in our DFT code (8 atoms): 44 s on 16 vCPUs (Intel Xeon).", "melt, quench and vibrations of the glass with PET-MAD, 6 runs (114 atoms): 1,503 to 3,183 s each on 4 vCPUs (AMD EPYC, Intel Xeon).", "r²SCAN relaxation of the glass in our DFT code, 6 runs (114 atoms): 190 to 636 s each on 16 vCPUs (AMD EPYC).", "levels of the glass in our DFT code, once with HSE06 and twice with dielectric-dependent PBE0, 6 runs (114 atoms): 344 to 808 s each on 16 vCPUs (AMD EPYC).", "melt and quench of the insulator on the channel with PET-MAD, 10 runs (238 atoms): 566 to 1,295 s each on 16 vCPUs (AMD EPYC, Intel Xeon).", "r²SCAN relaxation of the stack in our DFT code, 10 runs (238 atoms): 259 to 863 s each on 16 vCPUs (AMD EPYC, Intel Xeon)."]}